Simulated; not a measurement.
{"formula": "ZnGa2Se2S2", "space_group": "C2", "property": "band gap", "method": {"name": "HSE06, without phonons or spin–orbit coupling, but for the values that name the coupling", "program": "dft", "known_error": "In our tests on 150 semiconductors to which it gave 1 to 4 eV, HSE06 missed the measured gap by 0.3 eV on average, and was up to about 1 eV too narrow in ionic ones."}, "notes": ["In our tests on 16 gaps under 4 eV, HSE06 with the coupling was 0.2 eV narrower than measured on average, and it can be 1 eV narrower in an ionic crystal."], "values": {"band_gap_eV": 2.85, "gap_type": "direct", "valence_top_at": "Γ", "conduction_bottom_at": "Γ", "least_direct_gap_eV": 2.85, "band_gap_with_spin_orbit_eV": 2.8}, "structure": {"cell": {"a": 7.623, "b": 10.638, "c": 5.431, "beta": 134.11}, "sites": [["Zn", "2a", 0, 0, 0], ["Ga", "2a", 0, 0.4975, 0], ["Ga", "2b", 0, 0.7401, 0.5], ["Se", "4c", 0.2324, 0.3619, 0.4951], ["S", "4c", 0.2434, 0.6241, -0.0026]], "relaxed_in": "r²SCAN", "starting_structure": "a calculated one from the Open Quantum Materials Database"}, "ground_state": {"method": "r²SCAN", "program": "dft", "energy_above_hull_meV_per_atom": 6, "band_gap_eV": 2.33, "magnetic_order": "none"}, "notes_on_the_results": {"notes": ["The gap with spin–orbit coupling is HSE06's, less the 0.05 eV that the coupling takes from the gap in r²SCAN on this structure."]}, "run_times": {"this_property": ["HSE06 single point with band energies (7 atoms, 75 k-points, bands at 4 k-points): 27 s on 16 vCPUs (AMD EPYC).", "r²SCAN+SOC single point with band energies (7 atoms, 75 k-points, with a search for the band edges over many further k-points): 22 s on 16 vCPUs (AMD EPYC).", "Together these used 13 vCPU-minutes.", "Of these, the runs added for a study of the band edges with spin–orbit coupling (methods run: r²SCAN+SOC) used 5.9 vCPU-minutes.", "A calculation may also rest on runs that weren't added for it."]}}